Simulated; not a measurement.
{"series": "Reduction of Cr(III) with 1 × L, at a net charge of +2, to Cr(II), with no proton", "what_changes": "the ligand L", "about": "These values are gathered from the members' own records, and the series may have further members that aren't given here. A pair of members is compared in the methods that have both. The methods disagree on it if two put it in opposite orders, each by more than any stated margin, and it's otherwise too close to tell if one is within that margin. Signs are counted likewise. A percentage is null where the mean size is within the margin. Agreement between methods doesn't show that they're right.", "quantities": [{"quantity": "standard potential against the hydrogen electrode, in V, with 12 outer waters", "methods_and_checks": ["Single points in def2-TZVPD and SMD water, with any CCSD(T) in a local approximation (DLPNO) and near its basis limit, on B3LYP-D4's structures and vibrations of the lowest forms that a learned potential proposed, at 25 °C. Any CCSD(T) has ωB97M-V's outer waters. All methods share their arrangements, which scatter by about 6 kJ/mol a solute, so small differences between members may be chance. Against 76 potentials that were measured, or follow from measured constants, ωB97M-V's values with 12 outer waters were 0.20 V off on average (34% of their mean size), with a mean error of +0.12. The other methods' average misses were: PBE0-D3(BJ) 0.19, r²SCAN-D4 0.31, CCSD(T) 0.08 (on 12). Between like-charged cases that differ only in the ion or the ligand, the 104 changes were off by 35% of their measured mean size, and 96% of the 83 of 0.2 V or more had the right sign. Within one oxidation state, the 46 changes were off by 14% of their measured mean size, and 100% of the 35 of 0.2 V or more had the right sign. The check of ωB97M-V, whose marks were 0.3 V, 50% and 85%, was passed."], "members": [{"member": "chloride", "note": "[CrCl(H₂O)₅]²⁺ + e⁻ ⇌ [CrCl(H₂O)₄]⁺ + H₂O.", "ωB97M-V": -0.26, "PBE0-D3(BJ)": -0.16, "r²SCAN-D4": -0.72}, {"member": "fluoride", "note": "[CrF(H₂O)₅]²⁺ + e⁻ ⇌ [CrF(H₂O)₅]⁺.", "ωB97M-V": -0.46, "PBE0-D3(BJ)": -0.41, "r²SCAN-D4": -0.95}], "agreement": {"margin": 0.05, "all methods": {"on_each_member's_sign": {"agree": 2, "disagree": 0}, "on_each_pair's_order": {"agree": 1, "disagree": 0}}, "PBE0-D3(BJ) against ωB97M-V": {"on_each_member's_sign": {"agree": 2, "disagree": 0}, "on_each_pair's_order": {"agree": 1, "disagree": 0}, "mean_difference": 0.075, "mean_absolute_difference_as_percent_of_the_mean_size": 20.8, "mean_absolute_difference_in_changes_between_members_as_percent_of_their_mean_size": 25.0}, "r²SCAN-D4 against ωB97M-V": {"on_each_member's_sign": {"agree": 2, "disagree": 0}, "on_each_pair's_order": {"agree": 1, "disagree": 0}, "mean_difference": -0.475, "mean_absolute_difference_as_percent_of_the_mean_size": 131.9, "mean_absolute_difference_in_changes_between_members_as_percent_of_their_mean_size": 15.0}}}, {"quantity": "standard potential against the hydrogen electrode, in V, with no outer waters", "methods_and_checks": ["Single points in def2-TZVPD and SMD water, with any CCSD(T) in a local approximation (DLPNO) and near its basis limit, on B3LYP-D4's structures and vibrations of the lowest forms that a learned potential proposed, at 25 °C. Each species' form was chosen by ωB97M-V, allowing for outer waters, and so needn't be its lowest without them, or in another method. Against 76 potentials that were measured, or follow from measured constants, ωB97M-V's values with no outer waters were 0.47 V off on average (83% of their mean size), with a mean error of +0.43. The other methods' average misses were: PBE0-D3(BJ) 0.36, r²SCAN-D4 0.27, LC-ωPBE-D3(BJ) 0.44, CCSD(T) 0.29 (on 12). Between like-charged cases that differ only in the ion or the ligand, the 104 changes were off by 29% of their measured mean size, and 99% of the 83 of 0.2 V or more had the right sign. Within one oxidation state, the 46 changes were off by 18% of their measured mean size, and 100% of the 35 of 0.2 V or more had the right sign. The check of ωB97M-V, whose marks were 0.3 V, 50% and 85%, was missed."], "members": [{"member": "chloride", "note": "[CrCl(H₂O)₅]²⁺ + e⁻ ⇌ [CrCl(H₂O)₄]⁺ + H₂O.", "ωB97M-V": 0.39, "PBE0-D3(BJ)": 0.23, "r²SCAN-D4": -0.24, "LC-ωPBE-D3(BJ)": 0.34}, {"member": "fluoride", "note": "[CrF(H₂O)₅]²⁺ + e⁻ ⇌ [CrF(H₂O)₅]⁺.", "ωB97M-V": 0.03, "PBE0-D3(BJ)": -0.14, "r²SCAN-D4": -0.62, "LC-ωPBE-D3(BJ)": -0.05}], "agreement": {"margin": 0.05, "all methods": {"on_each_member's_sign": {"agree": 0, "disagree": 1, "too_close_to_tell": 1}, "on_each_pair's_order": {"agree": 1, "disagree": 0}}, "PBE0-D3(BJ) against ωB97M-V": {"on_each_member's_sign": {"agree": 1, "disagree": 0, "too_close_to_tell": 1}, "on_each_pair's_order": {"agree": 1, "disagree": 0}, "mean_difference": -0.165, "mean_absolute_difference_as_percent_of_the_mean_size": 78.6, "mean_absolute_difference_in_changes_between_members_as_percent_of_their_mean_size": 2.8}, "r²SCAN-D4 against ωB97M-V": {"on_each_member's_sign": {"agree": 0, "disagree": 1, "too_close_to_tell": 1}, "on_each_pair's_order": {"agree": 1, "disagree": 0}, "mean_difference": -0.64, "mean_absolute_difference_as_percent_of_the_mean_size": 304.8, "mean_absolute_difference_in_changes_between_members_as_percent_of_their_mean_size": 5.6}, "LC-ωPBE-D3(BJ) against ωB97M-V": {"on_each_member's_sign": {"agree": 1, "disagree": 0, "too_close_to_tell": 1}, "on_each_pair's_order": {"agree": 1, "disagree": 0}, "mean_difference": -0.065, "mean_absolute_difference_as_percent_of_the_mean_size": 31.0, "mean_absolute_difference_in_changes_between_members_as_percent_of_their_mean_size": 8.3}}}]}